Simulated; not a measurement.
{"formula": "CrPd3Au2", "space_group": "Cmmm", "property": "Bader charges", "method": {"name": "r²SCAN, with Bader's analysis of the density", "program": "our DFT code", "known_error": "In our tests on over 100 crystals, our DFT code's and VASP's mean charges of an element differed by 0.01 e in the median, and by about 0.3 e at most, in perchlorates, where our DFT code's match a calculation with all the electrons."}, "notes": ["Sites are numbered by element in the order of the structure's list, and are given only where an element's atoms differ by 0.05 e or more.", "A Bader charge is not an oxidation state: in a salt it's usually smaller, and in an alloy it also counts how the atoms share the space.", "Our own script averages the atoms' charges, and gives any maximum of the density on a bond between two like atoms of a non-metal or metalloid to those atoms.", "Electrons between the atoms, as in an electride, count as an atom's unless the density has a maximum there.", "The values leave out spin–orbit coupling.", "The remaining notes are on the crystal's structure and ground state.", "r²SCAN puts the magnetic metals Cr, Fe and Co too low in energy beside many of their compounds, so one that has been made can seem unstable, most of all where that element is among its competing phases.", "r²SCAN can give a metal moments that are too large, or that the real one lacks, and can choose the wrong order."], "structure": {"cell": {"a": 3.997, "b": 12.071, "c": 3.905}, "sites": [["Cr", "2a", 0, 0, 0], ["Pd", "2c", 0.5, 0, 0.5], ["Pd", "4j", 0, 0.1638, 0.5], ["Au", "4i", 0, 0.337, 0]], "relaxed_in": "r²SCAN", "starting_structure": "a guess, made by putting other elements into another crystal's structure, and relaxing or resizing it with learned potentials"}, "values": {"mean_charges_e": {"Cr": 1.06, "Pd": -0.15, "Au": -0.3}, "charges_of_unlike_sites_e": {"Pd1": -0.23, "Pd2": -0.11}, "mean_basin_volumes_Å3": {"Cr": 10.8, "Pd": 15.8, "Au": 18.0}}, "ground_state": {"method": "r²SCAN", "program": "our DFT code", "energy_above_hull_meV_per_atom": 1, "magnetic_order": "antiferromagnetic"}, "run_times": {"this_property": ["Our DFT code, r²SCAN single point with Bader charges (12 atoms, 486 k-points, spin-polarised): 75 s on 16 vCPUs (AMD EPYC)."]}}